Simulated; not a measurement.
{"formula": "ScGaTeO6", "space_group": "P-31c", "property": "electric field gradients and quadrupole couplings", "method": {"name": "r²SCAN", "program": "dft", "known_error": "In our tests on 74 crystals, 83 quadrupole couplings of various elements lay typically 10% from the measured ones, and within 25% four times in five, though small ones can be far off."}, "notes": ["The gradients are for atoms at rest. Vzz is the tensor's principal value of largest size. A coupling is the size of eQVzz/h, for the isotope's tabulated quadrupole moment Q (Stone, IAEA, INDC(NDS)-0833, 2021).", "Spin–orbit coupling is left out, which can move the gradients at and beside Te. In our tests it moved some heavy elements' by next to nothing, and Bi's in Bi₂Se₃ by over half.", "The remaining notes are on the crystal's structure and ground state.", "The gap in r²SCAN is typically 20 to 30% too narrow, by our tests."], "caution": "Some of these results are doubtful; see the notes after them.", "structure": {"cell": {"a": 5.038, "c": 9.15}, "sites": [["Sc", "2b", 0, 0, 0], ["Ga", "2c", "1/3", "2/3", 0.25], ["Te", "2d", "2/3", "1/3", 0.25], ["O", "12i", 0.0082, 0.3543, 0.6342]], "relaxed_in": "r²SCAN", "starting_structure": "a calculated one from the Alexandria database"}, "values": {"sites": {"Sc": {"Vzz_1e21_V_per_m2": -0.56, "asymmetry": 0.0, "isotope": "45Sc", "quadrupole_coupling_size_MHz": 2.98, "highest_NQR_line_MHz": 0.638}, "Ga": {"Vzz_1e21_V_per_m2": 2.11, "asymmetry": 0.0, "Vzz_axis": "along c", "isotope": "69Ga", "quadrupole_coupling_size_MHz": 8.74, "highest_NQR_line_MHz": 4.37}, "Te": {"Vzz_1e21_V_per_m2": 2.55, "asymmetry": 0.0}, "O": {"Vzz_1e21_V_per_m2": 9.97, "asymmetry": 0.97, "isotope": "17O", "quadrupole_coupling_size_MHz": 6.17, "highest_NQR_line_MHz": 1.64}}}, "ground_state": {"method": "r²SCAN", "program": "dft", "energy_above_hull_meV_per_atom": 23, "magnetic_order": "none"}, "notes_on_the_results": {"notes": ["By Löwdin's projections, Ga's p orbital along the axis of Vzz holds 0.43 electrons, and the two across it 0.45 each on average. These counts move charge from anions to cations, so they compare only between sites with like neighbours, and to about 0.03 electron. In our tests an imbalance of under 0.2 electron followed the gradient poorly.", "Where the asymmetry is near 1, Vzz's sign and axis say little."]}, "run_times": {"this_property": ["r²SCAN single point with electric field gradients (18 atoms, 256 k-points): 14 s on 4 vCPUs (AMD EPYC).", "r²SCAN single point (18 atoms, 256 k-points): 17 s on 4 vCPUs (AMD EPYC).", "Together these used 2.1 vCPU-minutes."]}}